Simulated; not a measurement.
{"formula": "TaZn8", "space_group": "I4/mmm", "property": "optical response and colour of a metal", "method": {"name": "r²SCAN", "program": "dft", "known_error": "In our tests on 21 metals, its reflectance near 633 nm missed the measured one by 4 percentage points in the median, but by 19 to 28 in copper, TiN and AuAl₂, and in an earlier test by 38 in VN."}, "notes": ["The spectrum is that of independent particles, without local fields or spin–orbit coupling. The free electrons' damping isn't calculated, but taken as 0.1 eV. The transitions between bands are smeared by 0.1 eV, and their lifetimes, which would smooth peaks and dips, are left out.", "A reflectance is a flat surface's at normal incidence, and the colour is that of its mirror reflection in daylight. They and ε are means over polarisations. The film is free-standing and has that mean ε, and the sunlight is AM1.5G. The sphere is far smaller than the wavelength, and a value for a range is a mean over photon energy.", "The lowest plasmon is taken as the first energy at which ε₁ rises through zero with an ε₂ under 2, or under 5 if that zero is sharp. The strongest peak of energy loss can lie far higher. Over 8 eV ε₁ often grazes zero, so the plasmon can be many eV wide, and another zero could have counted. Its energy hasn't been tested against measurement."], "values": {"unscreened_plasma_energy_of_free_electrons_eV": 4.96, "least_unscreened_plasma_energy_over_polarisations_eV": 4.84, "polarisation_of_plasmon_and_onset": "none, as they are those of the mean ε", "lowest_plasmon_eV": 13.75, "interband_onset_eV": null, "reflectance_percent": {"450 nm": 60, "550 nm": 59, "633 nm": 59, "650 nm": 60}, "permittivity_at_633_nm": {"ε1": 1.5, "ε2": 31}, "interband_ε2": {"0.5 eV": 61, "0.75 eV": 32, "1 eV": 22, "1.25 eV": 27, "1.5 eV": 36, "2 eV": 29, "3 eV": 26, "5 eV": 7.5}, "colour_CIELAB": {"L*": 81, "a*": 0, "b*": -1, "C*": 1}, "sunlight_absorbed_by_an_opaque_piece_percent": 39, "daylight_through_a_10_nm_film_percent": 14, "width_of_hyperbolic_range_eV": 0.0, "absorption_of_a_small_sphere_in_water_um2_per_um3": {"400 to 700 nm": 9.0, "700 to 1350 nm": 4.3}, "mean_interband_ε2_from_800_to_2500_nm": 33}, "structure": {"cell": {"a": 8.197, "c": 3.861}, "sites": [["Ta", "2a", 0, 0, 0], ["Zn", "8h", 0.3266, 0.3266, 0], ["Zn", "8i", 0.3383, 0, 0]], "relaxed_in": "r²SCAN", "starting_structure": "a calculated one from the Alexandria database"}, "ground_state": {"method": "r²SCAN", "program": "dft", "energy_above_hull_meV_per_atom": 89, "magnetic_order": "none"}, "notes_on_the_results": {"notes": ["The free electrons' plasma energy is 4.96 eV (4.8 across c and 5.2 along c). The mean ε₁ first rises through zero at 1.04 eV, but with an ε₂ of 24 that is too damped to count as a plasmon. The lowest zero that is sharp, or has little loss, is the plasmon at 13.75 eV.", "Up to 8 eV, the mean ε₂ of the transitions between bands has a local peak of 36 at 1.5 eV. It is already over 1 at 0.3 eV, the lowest energy that is looked at, so no onset is given. A clear window, in which it stays under 1 just above the plasmon, is looked for only where the plasmon lies under 5 eV.", "At 633 nm, by axis, ε is −0.77 + 34i across c and 6.0 + 23i along c. Depending on the polarisation, it reflects 62% across c and 52% along c, a contrast of 10 points.", "The absorption of a small sphere of it in water has no strong, clear peak between 0.5 and 5 eV, but rises to 42 μm² per μm³ by 5 eV. The sphere's plasmon needs ε₁ near −3.5 and a small ε₂.", "From 2.24 eV to 2.94 eV, ε₁ is negative for one polarisation and positive for another, and that is the widest of several such stretches. But to count as hyperbolic it has to be larger in size than ε₂ in both, and no such range is 0.05 eV wide. Within that stretch it comes nearest at 2.52 eV, where ε is −5.4 + 28i across c and 6.7 + 24i along c."]}, "run_times": {"this_property": ["r²SCAN single point with independent-particle optics (9 atoms, 648 k-points, 102 bands, k·p interpolation between the k-points): 77 s on 4 vCPUs (Intel Xeon)."]}}